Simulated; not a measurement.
{"formula": "BaPdAuBi2", "space_group": "P2_1/m", "property": "electric field gradients and quadrupole couplings", "method": {"name": "r²SCAN+rVV10", "program": "our DFT code", "known_error": "These runs use's own PAW data, which differ from the ground state's."}, "notes": ["Spin–orbit coupling is left out, which can move the gradients at and beside Au and Bi. In our tests it moved some heavy elements' by next to nothing, and Bi's in Bi₂Se₃ by over half."], "caution": "Some of these results are doubtful; see the notes after them.", "structure": {"cell": {"a": 4.949, "b": 4.832, "c": 11.431, "beta": 91.31}, "sites": [["Ba", "2e", 0.2332, 0.25, 0.2371], ["Pd", "2e", 0.8166, 0.25, 0.0025], ["Au", "2e", 0.2538, 0.25, 0.6458], ["Bi", "2e", 0.2989, 0.25, 0.8901], ["Bi", "2e", 0.7487, 0.25, 0.5019]], "relaxed_in": "r²SCAN+rVV10", "starting_structure": "a calculated one, made by putting other elements into a structure from the Materials Project or the Crystallography Open Database and relaxing it with the learned potential PET-OMat"}, "values": {"sites": {"Ba": {"Vzz_1e21_V_per_m2": 2.12, "asymmetry": 0.43, "isotope": "137Ba", "quadrupole_coupling_size_MHz": 12.1, "highest_NQR_line_MHz": 6.23}, "Pd": {"Vzz_1e21_V_per_m2": -3.24, "asymmetry": 0.73, "isotope": "105Pd", "quadrupole_coupling_size_MHz": 51.7, "highest_NQR_line_MHz": 14.3}, "Au": {"Vzz_1e21_V_per_m2": -6.58, "asymmetry": 0.27, "isotope": "197Au", "quadrupole_coupling_size_MHz": 87.0, "highest_NQR_line_MHz": 44.0}, "Bi1": {"Vzz_1e21_V_per_m2": 27.7, "asymmetry": 0.06, "Vzz_axis": "towards a neighbouring Au", "isotope": "209Bi", "quadrupole_coupling_size_MHz": 283, "highest_NQR_line_MHz": 47.1}, "Bi2": {"Vzz_1e21_V_per_m2": -43.0, "asymmetry": 0.18, "Vzz_axis": "along c", "isotope": "209Bi", "quadrupole_coupling_size_MHz": 439, "highest_NQR_line_MHz": 73.0}}}, "ground_state": {"method": "r²SCAN+rVV10", "program": "our DFT code", "energy_above_hull_meV_per_atom": 39, "magnetic_order": "none"}, "notes_on_the_results": {"notes": ["The gradients are for atoms at rest. Vzz is the tensor's principal value of largest size. A coupling is the size of eQVzz/h, for the isotope's tabulated quadrupole moment Q (Stone, IAEA, INDC(NDS)-0833, 2021, and for Bi arXiv:2503.19488). A site's number counts its element's sites in the structure's order.", "By Löwdin's projections in our DFT code, Bi1's p orbital along the axis of Vzz holds 1.10 electrons, and the two across it 1.18 each on average; Bi2's p orbital along the axis of Vzz holds 1.28 electrons, and the two across it 1.05 each on average. These counts move charge from anions to cations, so they compare only between sites with like neighbours, and to about 0.03 electron. In our tests such counts followed large changes of a gradient, but not always those of about 10%.", "The gradient at Pd is what is left of large parts that cancel. In our repeats of gradients over 0.3 × 10²¹ V/m² that passed our other checks, our DFT code's and VASP's sizes differed by over a quarter at 3 of 36 sites of Pd.", "The gradient at Au is less sure than the known error says. Those of linear gold(I) were 11 to 38% too small, and those of square-planar gold(III) up to 1.9 mm/s off, most of all where the measured one is near zero.", "At Ba, Pd and Au, a coarser mesh of k-points may change the gradient by up to a quarter, or by 0.04 × 10²¹ V/m² where it is small."]}, "run_times": {"this_property": ["Our DFT code, r²SCAN+rVV10 single point with electric field gradients (10 atoms, 1,440 k-points): 55 s on 16 vCPUs (Intel Xeon).", "Our DFT code, r²SCAN+rVV10 single point with electric field gradients on a coarser k-mesh as a check (10 atoms, 648 k-points): 3.0 min on 4 vCPUs (Intel Xeon).", "Our DFT code, r²SCAN+rVV10 single point (10 atoms, 294 k-points): 21 s on 16 vCPUs (AMD EPYC).", "Together these used 32 vCPU-minutes."]}}